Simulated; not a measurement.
{"formula": "Zr5NiSb3", "space_group": "P6_3/mcm", "property": "relaxed structure and formation energy", "method": {"name": "r²SCAN", "program": "dft", "known_error": "On compounds other than oxides and halides in our tests, it missed measured formation enthalpies by 0.06 eV per atom and volumes by 1.6% on average. Its competing phases and elements may have used one too. Put on one zero, their energies agreed within 0.13 meV per atom in nine of ten, but about one magnetic run in fifty ended in another state."}, "notes": ["A learned potential took the relaxation's first steps, and DFT finished it. No distortion of lower symmetry was looked for, except any that an order of spins or orbitals brings, so the crystal may be unstable against one.", "The values with spin–orbit coupling rest on a further run, with no atom moved. All the others leave it out.", "The hull is built from a list of measured and predicted phases of these elements, in the same method. Most of those were relaxed by a learned potential and then loosely by DFT, which in a few left the potential's cell as it was.", "In our tests the cohesive energies of 22 transition metals missed by 0.4 eV per atom on average, and a compound carries its elements' errors in proportion.", "The states at the Fermi level are averaged over about 0.1 eV.", "A label such as Zr1 counts that element's sites, in the structure's order.", "The formation energy is relative to ω-Zr (lower in r²SCAN than its usual form), ferromagnetic fcc Ni and rhombohedral Sb.", "Our list of phases has no other structure of this formula, so none was compared."], "structure": {"cell": {"a": 8.613, "c": 5.785}, "sites": [["Zr", "4d", "1/3", "2/3", 0], ["Zr", "6g", 0.2553, 0, 0.25], ["Ni", "2b", 0, 0, 0], ["Sb", "6g", 0.6115, 0, 0.25]], "relaxed_in": "r²SCAN", "before_relaxation": {"source": "a calculated one from the Materials Project", "space_group": "P6_3/mcm", "cell": {"a": 8.608, "c": 5.795}, "sites": [["Zr", "4d", "1/3", "2/3", 0], ["Zr", "6g", 0.2548, 0, 0.25], ["Ni", "2b", 0, 0, 0], ["Sb", "6g", 0.6115, 0, 0.25]]}}, "values": {"formation_energy_eV_per_atom": -0.797, "energy_above_hull_meV_per_atom": 0, "cohesive_energy_eV_per_atom": 5.32, "band_gap_eV": 0.0, "states_at_fermi_level_per_eV_per_atom": 0.68, "unenhanced_sommerfeld_coefficient_mJ_per_K2_per_mol_of_atoms": 1.61, "density_g_per_cm3": 7.86, "volume_Å3_per_atom": 20.65, "magnetic_order": "none", "formation_energy_with_spin_orbit_eV_per_atom": -0.796, "band_gap_with_spin_orbit_eV": 0.0, "states_at_fermi_level_with_spin_orbit_per_eV_per_atom": 0.68, "dimensions_of_bonding": 3, "is_polar": false, "nearest_neighbours_Å": {"Zr–Ni": 2.63, "Zr–Zr": 2.89, "Zr–Sb": 2.95}, "neighbours": {"Zr1": "8 Zr (2 at 2.89 and 6 at 3.57 Å) and 6 Sb at 3.03 Å", "Zr2": "2 Ni at 2.63 Å (67° apart), 5 Sb (2 at 2.95, 1 at 3.07 and 2 at 3.11 Å) and 8 Zr (4 at 3.57 and 4 at 3.63 Å)", "Ni": "6 Zr at 2.63 Å and 2 Ni at 2.89 Å", "Sb": "9 Zr at 2.95 to 3.11 Å and 2 Sb at 3.47 Å"}, "shortest_distances_of_other_pairs_Å": {"Ni–Sb": 3.65}, "lowest_mixture_of_other_formulas": [{"formula": "Zr10Sb7", "space_group": "P-31m", "share_of_atoms": 0.809, "formation_energy_eV_per_atom": -0.831, "structure_is_from": "our own calculations"}, {"formula": "ZrNi", "space_group": "Cmcm", "share_of_atoms": 0.127, "formation_energy_eV_per_atom": -0.456, "structure_is_from": "the Materials Project"}, {"formula": "ZrNi3", "space_group": "P6_3/mmc", "share_of_atoms": 0.064, "formation_energy_eV_per_atom": -0.441, "structure_is_from": "the Materials Project"}], "energy_above_that_mixture_meV_per_atom": -38}, "notes_on_the_results": {"notes": ["The relaxed crystal is itself among the listed phases, one from the Materials Project, and the Materials Project or the COD lists a sample in its space group.", "No lower state came from starting with parallel or opposed spins."]}, "run_times": {"relaxation_and_ground_state": ["r²SCAN single point, 5 runs (18 atoms): from 13 s (96 k-points, light settings) to 31 s (96 k-points, spin-polarised, light settings) on 4 vCPUs, summing to 1.9 min.", "r²SCAN single point, 4 runs: from 11 s (18 atoms, 96 k-points, spin-polarised, light settings) to 54 s (36 atoms, 48 k-points, spin-polarised, light settings) on 16 vCPUs (AMD EPYC), summing to 1.8 min.", "r²SCAN relaxation (18 atoms, 175 k-points, 5 steps): 10 s on 16 vCPUs (AMD EPYC).", "r²SCAN single point with band energies (18 atoms, 175 k-points, bands at 78 k-points): 14 s on 16 vCPUs (AMD EPYC).", "r²SCAN single point with density of states (18 atoms, 80 k-points, 640-point k-mesh for the density of states): 12 s on 16 vCPUs (AMD EPYC).", "r²SCAN+SOC single point with density of states (18 atoms, 80 k-points, 640-point k-mesh for the density of states): 40 s on 16 vCPUs (AMD EPYC).", "Together these used 56 vCPU-minutes."]}}